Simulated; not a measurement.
{"material": "MnSb on 3C-SiC(110)", "family": "contacts to silicon carbide", "design": {"semiconductor": "3C-SiC", "face": "(110)", "contact": "MnSb"}, "method": "Our DFT code. The contact is strained by up to 7% to fit the semiconductor's face, in up to eight orientations. For each, the learned potential PET-MAD searches where the two crystals end and how their outer atoms lie. Cells are ranked by its interface energy plus its energy for straining 1 nm of the contact. The lowest four, of those within 0.4 J/m² of the lowest, are relaxed in r²SCAN with PAW at 480 eV. Each alternates semiconductor and contact, with no vacuum and two interfaces, which are searched separately. Unless the face is polar, its barrier is the mean of the two. The electrostatic potential in the semiconductor's middle places the bulk's HSE06 band edges against r²SCAN's Fermi level, and the result is the mean over the cells. A cell's k-mesh is shifted to leave out the zone's centre and its other high-symmetry points, so that r²SCAN's narrow gap holds the Fermi level back less. VASP supplied the edges' small steps from the k-mesh to the true extrema, and the valence edge's rise by spin–orbit coupling.", "check_against_measurements": {"summary": "This method failed its comparison with measurements on such contacts. Against 8 published barriers of cleanly laid or reacted contacts on bare 6H-SiC, it was 0.39 eV off (root mean square), and 0.18 eV too high on average. Seven more, on oxygen-covered 3C-SiC, were 0.71 eV too low. Over all 15, the difference between two contacts was 0.51 eV off, which is worse than the 0.41 eV of predicting none, and had the right sign in only 12 of 23 pairs that differ by 0.2 eV or more. Most compounds, and interface energies, are unchecked. The calculated gaps are 0.11 to 0.14 eV under the measured ones in Hara's thesis (Kyoto University). So these values are this method's, and aren't known to be a real contact's.", "properties": {}}, "no_result": "1 of its 1 cells gave no result, as their electrons didn't reach self-consistency, their distances or energies were impossible, or their runs were lost.", "run_times": ["structure search with the learned potential PET-MAD (144 atoms): 597 s on 16 vCPUs (AMD EPYC)."]}